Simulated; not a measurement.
{"formula": "Sr2Cu2Sn", "space_group": "Immm", "property": "Mössbauer parameters", "of": {"nucleus": "119Sn"}, "method": {"name": "r²SCAN", "program": "dft", "known_error": "In our tests its isomer shifts missed 27 measured ones by 0.12 mm/s on average, and its splittings were typically a quarter off, and too large for tin(II)."}, "notes": ["The parameters are for atoms at rest. Velocities are for the γ ray of 23.87 keV. The splitting has the sign of eQVzz, for the excited level's tabulated quadrupole moment Q of −132 mb (Stone, IAEA, INDC(NDS)-0833, 2021).", "The isomer shift is against CaSnO₃ or SnO₂, from the density at the nucleus by a straight line that is fitted to the measured shifts of 27 sites. How well it ranks similar crystals hasn't been tested.", "Spin–orbit coupling is left out, which can move the gradients at and beside Sn. In our tests it moved some heavy elements' by next to nothing, and Bi's in Bi₂Se₃ by over half."], "structure": {"cell": {"a": 4.59, "b": 5.828, "c": 9.293}, "sites": [["Sr", "4i", 0, 0, 0.2989], ["Cu", "4g", 0, 0.2821, 0], ["Sn", "2b", 0, 0.5, 0.5]], "relaxed_in": "r²SCAN", "starting_structure": "a calculated one from the Alexandria database"}, "values": {"sites": {"Sn": {"isomer_shift_mm_per_s": 1.72, "quadrupole_splitting_mm_per_s": -0.19, "Vzz_1e21_V_per_m2": 2.28, "asymmetry": 0.31, "Vzz_axis": "along a"}}}, "ground_state": {"method": "r²SCAN", "program": "dft", "energy_above_hull_meV_per_atom": 123, "magnetic_order": "none"}, "notes_on_the_results": {"notes": ["At Sn, a coarser mesh of k-points changes the quadrupole splitting by 0.01 mm/s.", "By Löwdin's projections, Sn's valence shell holds 1.34 s and 3.38 p electrons, of which the p orbital along the axis of Vzz holds 1.13 electrons, and the two across it 1.12 each on average. These counts move charge from anions to cations, so they compare only between sites with like neighbours, and to about 0.03 electron. In our tests an imbalance of under 0.2 electron followed the gradient poorly. In a few test crystals an s electron was worth about +3.6 mm/s of shift, and a p electron −0.4."]}, "run_times": {"this_property": ["r²SCAN single point with electric field gradients (5 atoms, 3,645 k-points): 15 s on 16 vCPUs (AMD EPYC).", "r²SCAN single point with electric field gradients (5 atoms, 1,568 k-points): 26 s on 4 vCPUs (AMD EPYC).", "r²SCAN single point (5 atoms, 784 k-points): 20 s on 4 vCPUs (AMD EPYC).", "Together these used 7.1 vCPU-minutes."]}}